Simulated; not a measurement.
{"formula": "Ti8CoAl2", "space_group": "Immm", "property": "plasma frequency and Fermi velocity", "method": {"name": "r²SCAN", "program": "The DFT code and BoltzTraP2 26.3.1", "known_error": "In our tests on 28 metals, its plasma frequencies missed the measured ones by 13% in the median and were mostly too high, most of all in the magnets Fe and FeSn, at 1.7 and 2.6 times the measured."}, "notes": ["BoltzTraP2 interpolated the bands from 672 irreducible k-points. The sums over the Fermi surface are at 300 K, without spin–orbit coupling. The plasma frequency is Drude's, unscreened. All electrons are taken to have one mean free path λ, which isn't calculated. Correlations that make electrons heavier are left out.", "These are the figures of the magnetic order that is given, and can change much with that order.", "The remaining notes are on the crystal's structure and ground state.", "r²SCAN puts the magnetic metals Cr, Fe and Co too low in energy beside many of their compounds, so one that has been made can seem unstable, most of all where that element is among its competing phases.", "r²SCAN can give a metal moments that are too large, or that the real one lacks, and can choose the wrong order."], "values": {"plasma_frequency_eV": 1.76, "rms_fermi_velocity_1e5_m_per_s": 1.72, "resistivity_times_mean_free_path_1e-16_ohm_m2": 29.3, "lowest_plasma_frequency_eV": 0.96, "highest_plasma_frequency_eV": 2.21, "resistivity_times_mean_free_path_along_best_axis_1e-16_ohm_m2": 20.0, "resistivity_times_mean_free_path_along_worst_axis_1e-16_ohm_m2": 77.9}, "structure": {"cell": {"a": 4.556, "b": 6.025, "c": 13.136}, "sites": [["Ti", "4g", 0, 0.2677, 0], ["Ti", "4i", 0, 0, 0.1784], ["Ti", "8l", 0, 0.234, 0.3697], ["Co", "2b", 0, 0.5, 0.5], ["Al", "4j", 0.5, 0, 0.3116]], "relaxed_in": "r²SCAN", "starting_structure": "a calculated one from the Alexandria database"}, "ground_state": {"method": "r²SCAN", "program": "dft", "energy_above_hull_meV_per_atom": 90, "magnetic_order": "antiferromagnetic"}, "notes_on_the_results": {"notes": ["The plasma frequency is 2.21 eV along a, 1.88 along b and 0.96 along c, with a root mean square of 1.76. On their own k-mesh, these sums have 0.66 states per eV and atom at the Fermi level.", "The resistivity times λ is 20.0 × 10⁻¹⁶ Ω m² along a, 25.2 along b and 77.9 along c, with a harmonic mean of 29.3."]}, "run_times": {"this_property": ["r²SCAN single point with band energies, 8 runs (22 atoms, 240 k-points, spin-polarised): from 54 s (bands at 120 k-points) to 2.2 min (bands at 320 k-points) on 16 vCPUs, summing to 12 min.", "BoltzTraP2, band interpolation and Boltzmann transport, 4 runs (22 atoms, 32 bands): from 4 s (48 irreducible k-points) to 7 s (672 irreducible k-points) on 4 vCPUs (Intel Xeon), summing to 20 s.", "Together these used 3.1 vCPU-hours."]}}